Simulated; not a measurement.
{"formula": "BaMn2Sb2", "space_group": "I4/mmm", "property": "magnetic ground state among collinear orders", "method": {"name": "r²SCAN+rVV10", "program": "dft", "known_error": "On insulators without a U in our tests, it told rightly whether a magnet has a net moment or is an antiferromagnet in 124 of 135, missed measured ordered moments by 0.4 μB on average, and gave an order to 9 of 22 that really have none. Its competing phases and elements may have used one too. Put on one zero, their energies agreed within 0.13 meV per atom in nine of ten, but about one magnetic run in fifty ended in another state."}, "notes": ["The moments are spins alone, and a site's is that within a sphere whose radius is about 0.4 of its atom's shortest bond.", "The values with spin–orbit coupling rest on a further run, with no atom moved and the spins started along c. All the others leave it out.", "Without a U, the gap in r²SCAN+rVV10 of a compound with moments on an open d shell can be several times too narrow."], "caution": "Some of these results are doubtful; see the notes after them.", "structure": {"cell": {"a": 4.396, "c": 14.269}, "sites": [["Ba", "2a", 0, 0, 0], ["Mn", "4d", 0, 0.5, 0.25], ["Sb", "4e", 0, 0, 0.3643]], "relaxed_in": "r²SCAN+rVV10", "starting_structure": "a calculated one from the Materials Project"}, "values": {"magnetic_order": "antiferromagnetic", "kind_of_order_is_decided_in_this_method": true, "net_moment_μB_per_formula_unit": 0.0, "site_moments_μB": {"Mn": [4.12, -4.12]}, "with_spin_orbit": {"sizes_of_spin_moments_μB": {"Mn": 4.12}}, "without_it_on_the_same_k_points": {"sizes_of_spin_moments_μB": {"Mn": 4.12}}, "list_of_orders": [{"order": "the ground state's order (spins opposed in all of the Mn–Mn pairs at 3.17 Å and all at 6.99 Å)", "energy_meV_per_magnetic_atom": -288}, {"order": "spins opposed in all of the Mn–Mn pairs at 3.17 Å and none at 6.99 Å", "energy_meV_per_magnetic_atom": -271}, {"order": "spins opposed in half of the Mn–Mn pairs at 3.17 Å and all at 6.99 Å", "energy_meV_per_magnetic_atom": -219}, {"order": "spins opposed in half of the Mn–Mn pairs at 3.17 Å and none at 6.99 Å", "energy_meV_per_magnetic_atom": -208}, {"order": "parallel spins", "energy_meV_per_magnetic_atom": 0}]}, "measured": ["The measured magnetic order is antiferromagnetic, in a G-type pattern, at 6 K, by neutron diffraction, on a single crystal (Zhang et al., arXiv:1901.01320, 2019).", "The measured ordered moment of its Mn atoms is 3.83 μB, at 6 K, by neutron diffraction, on a single crystal (Zhang et al., arXiv:1901.01320, 2019).", "A real order can be non-collinear, or repeat over a longer distance than any of the few arrangements that are calculated.", "An ordered moment that is measured by neutrons includes the orbital part, and in an antiferromagnet is lowered by zero-point fluctuations of the spins, while a calculated one is the spin within a sphere."], "ground_state": {"method": "r²SCAN+rVV10", "program": "dft", "energy_above_hull_meV_per_atom": 0}, "notes_on_the_results": {"notes": ["By their coarse meshes of k-points, the list's energies can be several meV off.", "Spins are opposed in all of the Mn–Mn pairs at 3.11 Å and in none at 4.40 Å. The spins form alternating (101) layers, 2.1 Å apart.", "This is the lowest state found from 12 collinear starts. The list's distances and energies, per Mn, are from rougher runs with fewer k-points, on the structure relaxed from parallel spins. With the two compared states relaxed and with the full k-points, this state lies 312 meV per Mn below parallel spins. The list leaves out further states, from −182 up. In the list, the states at −208 and 0 are metals."]}}